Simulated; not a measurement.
{"formula": "Rh3IrPt4", "space_group": "C2/m", "property": "optical response and colour of a metal", "method": {"name": "r²SCAN", "program": "dft", "known_error": "In our tests on 21 metals, its reflectance near 633 nm missed the measured one by 4 percentage points in the median, but by 19 to 28 in copper, TiN and AuAl₂, and in an earlier test by 38 in VN."}, "notes": ["The spectrum is that of independent particles, without local fields or spin–orbit coupling. The free electrons' damping isn't calculated, but taken as 0.1 eV. The transitions between bands are smeared by 0.1 eV, and their lifetimes, which would smooth peaks and dips, are left out.", "A reflectance is a flat surface's at normal incidence, and the colour is that of its mirror reflection in daylight. They and ε are means over polarisations. The film is free-standing and has that mean ε, and the sunlight is AM1.5G. The sphere is far smaller than the wavelength, and a value for a range is a mean over photon energy.", "The lowest plasmon is taken as the first energy at which ε₁ rises through zero with an ε₂ under 2, or under 5 if that zero is sharp."], "values": {"unscreened_plasma_energy_of_free_electrons_eV": 7.65, "least_unscreened_plasma_energy_over_polarisations_eV": 7.37, "polarisation_of_plasmon_and_onset": "none, as they are those of the mean ε", "lowest_plasmon_eV": null, "interband_onset_eV": null, "reflectance_percent": {"450 nm": 76, "550 nm": 81, "633 nm": 82, "650 nm": 83}, "permittivity_at_633_nm": {"ε1": -34, "ε2": 26}, "interband_ε2": {"0.5 eV": 189, "0.75 eV": 89, "1 eV": 55, "1.25 eV": 43, "1.5 eV": 39, "2 eV": 24, "3 eV": 12, "5 eV": 4.2}, "plasmonic_quality_−ε1/ε2_at_633_nm": 1.3, "colour_CIELAB": {"L*": 92, "a*": 0, "b*": 3, "C*": 3}, "sunlight_absorbed_by_an_opaque_piece_percent": 17, "daylight_through_a_10_nm_film_percent": 13, "width_of_hyperbolic_range_eV": 0.0, "absorption_of_a_small_sphere_in_water_um2_per_um3": {"400 to 700 nm": 7.6, "700 to 1350 nm": 1.5}, "mean_interband_ε2_from_800_to_2500_nm": 72}, "structure": {"cell": {"a": 17.903, "b": 2.746, "c": 4.76, "beta": 95.09}, "sites": [["Rh", "2a", 0, 0, 0], ["Rh", "4i", 0.2507, 0, 0.75], ["Ir", "2d", 0, 0.5, 0.5], ["Pt", "4i", 0.1247, 0, 0.3753], ["Pt", "4i", 0.3745, 0, 0.1256]], "relaxed_in": "r²SCAN", "starting_structure": "a calculated one from the Alexandria database"}, "ground_state": {"method": "r²SCAN", "program": "dft", "energy_above_hull_meV_per_atom": 57, "magnetic_order": "none"}, "notes_on_the_results": {"notes": ["The free electrons' plasma energy is 7.65 eV (7.8 perpendicular to the bc plane, 7.7 along b and 7.4 along c). The mean ε₁ first rises through zero at 7.63 eV, but with an ε₂ of 3.1 that is too damped to count as a plasmon. With such a loss a zero counts only if its width is under a fifth of its energy, and this one's width is more than that energy. The mean ε has no plasmon up to 24 eV.", "The mean ε₂ of the transitions between bands is already over 1 at 0.3 eV, the lowest energy that is looked at, so no onset is given.", "The absorption of a small sphere of it in water has no strong, clear peak between 0.5 and 5 eV, but rises to 106 μm² per μm³ by 5 eV. The sphere's plasmon needs ε₁ near −3.5 and a small ε₂.", "From 7.56 eV to 7.71 eV, ε₁ is negative for one polarisation and positive for another. But to count as hyperbolic it has to be larger in size than ε₂ in both, and no such range is 0.05 eV wide. Within that stretch it comes nearest at 7.64 eV, where ε is −0.02 + 3.2i along b and 0.03 + 3.1i at 24° from c."]}, "run_times": {"this_property": ["r²SCAN single point with independent-particle optics (8 atoms, 512 k-points, 153 bands, k·p interpolation between the k-points): 9.6 min on 4 vCPUs (Intel Xeon)."]}}